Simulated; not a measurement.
{"formula": "Y5NiIn2", "space_group": "Pbam", "property": "electric field gradients and quadrupole couplings", "method": {"name": "r²SCAN", "program": "our DFT code", "known_error": "In our tests on 74 crystals, none a known magnet or with a U, 83 quadrupole couplings lay typically 10% from the measured ones, but small ones can be far off, and in four salts with nearly degenerate d orbitals Fe's Mössbauer splittings were mostly 1.6 to 3 times too large."}, "notes": ["The gradients are for atoms at rest. Vzz is the tensor's principal value of largest size. A coupling is the size of eQVzz/h, for the isotope's tabulated quadrupole moment Q (Stone, IAEA, INDC(NDS)-0833, 2021). A site's number counts its element's sites in the structure's order.", "Spin–orbit coupling is left out, which can move the gradients at and beside In. In our tests it moved some heavy elements' by next to nothing, and Bi's in Bi₂Se₃ by over half.", "The gradient at Ni is less sure than the known error says. In our repeats of gradients over 0.3 × 10²¹ V/m² that passed our other checks, our DFT code's and VASP's sizes differed by over a quarter at 17 of 48 sites of Ni and 12 of 44 of Ir, against 4% of all others.", "The gradients are those of the magnetic state, whose order, uneven filling of the orbitals or slight distortion can give a site a gradient or an asymmetry that the structure's symmetry forbids. Where it makes a site's atoms differ, the largest is given. An NQR line leaves out the hyperfine field of that order, which would split it."], "caution": "Some of these results are doubtful; see the notes after them.", "structure": {"cell": {"a": 7.191, "b": 12.411, "c": 4.805}, "sites": [["Y", "2a", 0, 0, 0], ["Y", "4g", 0.1177, 0.2937, 0], ["Y", "4h", 0.1811, 0.579, 0.5], ["Ni", "2c", 0, 0.5, 0], ["In", "4h", 0.1048, 0.8373, 0.5]], "relaxed_in": "r²SCAN", "starting_structure": "a guess, made by putting other elements into a known structure and scaling its cell"}, "values": {"sites": {"Y1": {"Vzz_1e21_V_per_m2": 6.6, "asymmetry": 0.78}, "Y2": {"Vzz_1e21_V_per_m2": -4.14, "asymmetry": 0.59}, "Y3": {"Vzz_1e21_V_per_m2": 5.42, "asymmetry": 0.39}, "Ni": {"Vzz_1e21_V_per_m2": 6.39, "asymmetry": 0.39, "isotope": "61Ni", "quadrupole_coupling_size_MHz": 25.0, "highest_NQR_line_MHz": 12.8}, "In": {"Vzz_1e21_V_per_m2": 12.3, "asymmetry": 0.06, "Vzz_axis": "at 58° to its shortest bond (to Y)", "isotope": "115In", "quadrupole_coupling_size_MHz": 229, "highest_NQR_line_MHz": 38.2}}}, "ground_state": {"method": "r²SCAN", "program": "our DFT code", "energy_above_hull_meV_per_atom": 52, "magnetic_order": "ferrimagnetic", "kind_of_order_is_decided_in_this_method": false}, "notes_on_the_results": {"notes": ["Among the atoms of In, Vzz lies along 2 different directions.", "By Löwdin's projections, In's p orbital along the axis of Vzz holds 0.84 electrons, and the two across it 0.97 each on average. These counts move charge from anions to cations, so they compare only between sites with like neighbours, and to about 0.03 electron. In our tests an imbalance of under 0.2 electron followed the gradient poorly.", "At Y1, Y2, Y3 and Ni, a coarser mesh of k-points may change the gradient by up to a quarter, or by 0.04 × 10²¹ V/m² where it is small.", "The remaining notes are on the crystal's structure and ground state.", "The magnetic order is undecided, since the lowest states are too close to rank with confidence. DFT often gives a metal weak moments that the real one lacks, so this one's may not be real."]}, "run_times": {"this_property": ["Our DFT code, r²SCAN single point with electric field gradients, 2 runs (16 atoms, spin-polarised): 94 s (210 k-points) and 4.8 min (448 k-points) on 16 vCPUs.", "Our DFT code, r²SCAN single point (16 atoms, 210 k-points, spin-polarised): 73 s on 16 vCPUs (AMD EPYC).", "Together these used 2.0 vCPU-hours."]}}